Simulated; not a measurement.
{"formula": "MoMn3N", "space_group": "Pm-3m", "property": "magnetocrystalline anisotropy and orbital moments", "method": {"name": "r²SCAN with spin–orbit coupling, in the projected form, by second variation, summed by tetrahedra, without the spins' canting", "program": "dft", "known_error": "On 20 ferromagnetic metals in our tests, given their measured structures and orders, it had the measured easy direction for 16 and the anisotropy constant within a factor of two for 10, but another order can reverse its sign. r²SCAN has no unique form for spins that can tilt. On 60 random magnets with small cells, in the DFT code but with smearing, older PAW data and coarser k-meshes, the spin–orbit part in its multicollinear form, which we trust less, differed from the projected form's by a median of 21%, and had the other sign for 6."}, "notes": ["The anisotropy is for 0 K, and includes the dipolar energy. We haven't tested the orbital moments against measurements.", "The remaining notes are on the crystal's structure and ground state.", "r²SCAN can give a metal moments that are too large, or that the real one lacks, and can choose the wrong order."], "caution": "The crystal's structure or ground state is in some doubt; see the notes after the results.", "structure": {"cell": {"a": 3.924}, "sites": [["Mo", "1a", 0, 0, 0], ["Mn", "3c", 0, 0.5, 0.5], ["N", "1b", 0.5, 0.5, 0.5]], "relaxed_in": "r²SCAN", "starting_structure": "a calculated one from the Alexandria database"}, "values": {"anisotropy_constant_MJ_per_m3": -2.13, "anisotropy_energy_meV_per_magnetic_atom": -0.27, "easy_plane_at_right_angles_to": "c", "direction_is_clear_of_the_k_point_error": true, "orbital_moments_μB": {"spins along c": {"Mo": 0.005, "Mn": 0.011, "N": -0.003}, "spins along a": {"Mo": 0.006, "Mn": 0.011, "N": -0.001}}}, "ground_state": {"method": "r²SCAN", "program": "dft", "energy_above_hull_meV_per_atom": 196, "magnetic_order": "antiferromagnetic", "kind_of_order_is_decided_in_this_method": false}, "notes_on_the_results": {"notes": ["In the calculated order, spins are opposed in 1/3 of the Mn–Mn pairs at 2.77 Å and in 1/3 at 3.92 Å. The real crystal's pattern can be another.", "Spin–orbit coupling is added to the collinear state by second variation. In r²SCAN the spin moments within atomic spheres are Mo ±0.13; Mn ±2.75 and ±2.70; N ±0.05 μB.", "The spins lie in the plane at right angles to c. Along c they cost 0.268 meV per magnetic atom more, so K = −2.13 MJ/m³, to within about 0.05 from the k-points and how they are summed. The order has less symmetry than the crystal, and this is for the domain whose spins are reversed by the shortest step along c and kept by that along a.", "In meV per magnetic atom, the energy along a less that along c is made of −0.166 from spin–orbit coupling in second variation with smearing, +0.008 from removing the smearing and −0.109 from the dipolar fields between the atoms (without a sample's shape). Half the change in each element's spin–orbit energy is Mo −0.151, Mn −0.015, N +0.001. That splits what two elements cause together equally between them, and would add up to the first part if second order were exact.", "Orbital moments are means over a site's atoms, projected on orthogonalised (Löwdin) atomic orbitals, in second variation, and positive where parallel to the atom's spin.", "The dipolar part is summed over the spin density of the run without spin–orbit coupling. It leaves out each atom's field on itself, taking an atom to be all the points that lie nearest to it.", "In its projected form, r²SCAN sees the spin density only along the direction that is being tested, so a tilt of the spins away from that direction has no exchange field. Symmetry lets the spins cant when they lie along some of these directions. The projected form leaves out the energy of that canting, which can exceed the whole anisotropy, and reverse its sign.", "The finest k-mesh has 3,456 points. The directions' energies are summed on it by tetrahedra, which have no smearing but converge more slowly with the k-mesh. The density, the spin and orbital moments and the elements' shares have a Gaussian smearing of 0.1 eV. The PAW data and the cutoff, of 561 eV, are the defaults of the DFT code.", "The remaining notes are on the crystal's structure and ground state.", "The magnetic order is undecided, since the lowest states are too close to rank with confidence.", "In its magnetic order, a distortion strains the crystal by up to 1.0% and shifts atoms by up to 0.02 Å, which is averaged out in the structure that is given."]}, "run_times": {"this_property": ["r²SCAN single point (10 atoms, 432 k-points, spin-polarised): 45 s on 4 vCPUs (Intel Xeon).", "NumPy and SciPy, dipolar sum over the spin density: 5 s on 4 vCPUs (Intel Xeon).", "r²SCAN single point with force-theorem magnetic anisotropy, continued from the converged state (10 atoms, 432 k-points, 3,456-point k-mesh for the non-self-consistent bands, spin-polarised): 12 min on 4 vCPUs (Intel Xeon).", "Together these used 51 vCPU-minutes."]}}